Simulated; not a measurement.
{"formula": "Na3Pm3HfS8", "space_group": "R-3m", "property": "effective masses", "method": {"name": "r²SCAN+rVV10 without spin–orbit coupling or phonons, as the bare bands' conductivity masses, averaged over each edge's carriers at 300 K", "program": "Our DFT code and BoltzTraP2 26.3.1", "known_error": "We have no test with 4f electrons in the core, and in our tests against HSE06 with spin–orbit coupling, r²SCAN's mean masses were 8% off for the electrons of 12 semiconductors and 13% off for the holes of nine, which were mostly too light."}, "notes": ["A carrier's mass is the harmonic mean over directions.", "The distance to the next band is the least at one k-point, among the states within 0.1 eV of the edge.", "Real 4f levels, which are left out, can lie within the gap, and then take the place of a band edge.", "Spin–orbit coupling splits a degenerate valence top, and can make the holes' density-of-states mass lighter.", "The remaining notes are on the crystal's structure and ground state.", "Pm is calculated as trivalent, with its 4f electrons held in the core, so their moment and levels are left out. Its PAW file is pslibrary's, regenerated with an added f projector that was set by agreement with VASP.", "The gap in r²SCAN+rVV10 is usually too narrow, but the 4f levels that are left out, above all Pr's and Tb's, can really lie inside a wide gap, and make the real one narrower still.", "The ground state's values with spin–orbit coupling are our DFT code's without it, plus the changes that VASP finds in r²SCAN, since our DFT code can't add it with our PAW files that hold 4f electrons in the core."], "values": {"electron_mass_mₑ": 0.59, "electron_masses_by_direction_mₑ": {"in the ab plane": 0.45, "along c": 1.8}, "electron_density_of_states_mass_mₑ": 0.66, "effective_density_of_conduction_states_at_300_K_per_cm3": 1.4e+19, "conduction_bottom_at": "Γ", "distance_to_the_next_conduction_band_eV": 0.26, "hole_mass_mₑ": 1.3, "hole_masses_by_direction_mₑ": {"in the ab plane": 1.3, "along c": 1.2}, "hole_density_of_states_mass_mₑ": 3.9, "effective_density_of_valence_states_at_300_K_per_cm3": 1.9e+20, "valence_top_at": "Γ", "distance_to_the_next_valence_band_eV": 0.0}, "structure": {"cell": {"a": 8.002, "c": 19.767}, "sites": [["Na", "9d", 0.5, 0, 0.5], ["Pm", "9e", 0.5, 0, 0], ["Hf", "3a", 0, 0, 0], ["S", "6c", 0, 0, 0.254], ["S", "18h", 0.1534, 0.8466, 0.074]], "relaxed_in": "r²SCAN+rVV10", "starting_structure": "a calculated one from the Alexandria database"}, "ground_state": {"method": "r²SCAN+rVV10", "program": "our DFT code", "energy_above_hull_meV_per_atom": 29, "magnetic_order_without_4f_moments": "none"}, "notes_on_the_results": {"notes": ["Two bands meet at the valence top, to within 5 meV."]}, "run_times": {"this_property": ["Our DFT code, r²SCAN+rVV10 single point with band energies (15 atoms, 3×3×3 k-mesh, bands at 19 k-points): 20 s on 4 vCPUs (Intel Xeon).", "Our DFT code, r²SCAN+rVV10 single point with band energies, 5 runs (15 atoms, 3×3×3 k-mesh): from 15 s (bands at 121 k-points) to 22 s (bands at 320 k-points) on 16 vCPUs (Intel Xeon), summing to 97 s.", "BoltzTraP2, band interpolation and Boltzmann transport (15 atoms, 7 bands, 595 irreducible k-points): 12 s on 4 vCPUs (Intel Xeon).", "Together these used 28 vCPU-minutes."]}}